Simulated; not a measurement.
{"formula": "FePt5As", "space_group": "P4/mmm", "property": "relaxed structure and formation energy", "method": {"name": "r²SCAN", "program": "our DFT code", "known_error": "On magnetic metals in our tests, it missed measured formation enthalpies by 0.08 eV per atom and volumes by 2% on average. Its competing phases and elements may have used any of our builds. Put on one zero, their energies agreed within 0.13 meV per atom in nine of ten, but about one magnetic run in fifty ended in another state."}, "notes": ["A learned potential took the relaxation's first steps, and DFT finished it. No distortion of lower symmetry was looked for, except any that an order of spins or orbitals brings, so the crystal may be unstable against one.", "The values with spin–orbit coupling rest on a further run, with no atom moved and the spins started along c. All the others leave it out. In our tests on six compounds, our DFT code and VASP differed by 0.01 eV per atom on average in the coupling's effect on the formation energy.", "The hull is built from a list of measured and predicted phases of these elements, in the same method. Most of those were relaxed by a learned potential and then loosely by DFT, which in a few left the potential's cell as it was.", "In our tests the cohesive energies of 22 transition metals missed by 0.4 eV per atom on average, and a compound carries its elements' errors in proportion.", "The states at the Fermi level are averaged over about 0.1 eV.", "A label such as Pt1 counts that element's sites, in the structure's order.", "Our list of phases has no other structure of this formula, so none was compared.", "r²SCAN puts the magnetic metals Cr, Fe and Co too low in energy beside many of their compounds, so one that has been made can seem unstable, most of all where that element is among its competing phases. In our tests, the formation energies of CoSb, Co₂P, Zr₂Co, HfCo₂, FeGe, FeSi and Cr₃Si lay about 0.1 to 0.2 eV per atom above measured ones, but those of Pt's alloys with Cr or Fe (CrPt₃, FePt, FePt₃ and Fe₃Pt) lay about as far below.", "r²SCAN can give a metal moments that are too large, or that the real one lacks, and can choose the wrong order."], "values": {"formation_energy_eV_per_atom": -0.297, "energy_above_hull_meV_per_atom": 18, "cohesive_energy_eV_per_atom": 5.43, "band_gap_eV": 0.0, "states_at_fermi_level_per_eV_per_atom": 0.23, "unenhanced_sommerfeld_coefficient_mJ_per_K2_per_mol_of_atoms": 0.54, "density_g_per_cm3": 16.79, "volume_Å3_per_atom": 15.63, "magnetic_order": "antiferromagnetic", "kind_of_order_is_decided_in_this_method": true, "net_moment_μB_per_formula_unit": 0.0, "formation_energy_with_spin_orbit_eV_per_atom": -0.262, "band_gap_with_spin_orbit_eV": 0.0, "states_at_fermi_level_with_spin_orbit_per_eV_per_atom": 0.24, "dimensions_of_bonding": 3, "is_polar": false, "nearest_neighbours_Å": {"Pt–As": 2.54, "Fe–Pt": 2.76, "Pt–Pt": 2.76}, "neighbours": {"Fe": "12 Pt (8 at 2.76 and 4 at 2.78 Å) [cuboctahedron]", "Pt1": "8 Pt at 2.76 Å and 4 Fe at 2.78 Å [cuboctahedron]", "Pt2": "2 As at 2.54 Å, 2 Fe at 2.76 Å and 7 Pt (2 at 2.76, 4 at 2.78 and 1 at 3.21 Å)", "As": "8 Pt at 2.54 Å [AsPt₈ cube]"}, "shortest_distances_of_other_pairs_Å": {"Fe–Fe": 3.93}, "lowest_mixture_of_other_formulas": [{"formula": "FePt5", "space_group": "Cmmm", "share_of_atoms": 0.643, "formation_energy_eV_per_atom": -0.225, "structure_is_from": "OQMD"}, {"formula": "PtAs2", "space_group": "Pa-3", "share_of_atoms": 0.214, "formation_energy_eV_per_atom": -0.592, "structure_is_from": "the Materials Project"}, {"formula": "FePt3", "space_group": "Pm-3m", "share_of_atoms": 0.143, "formation_energy_eV_per_atom": -0.297, "structure_is_from": "the Materials Project"}], "energy_above_that_mixture_meV_per_atom": 18}, "structure": {"cell": {"a": 3.933, "c": 7.073}, "sites": [["Fe", "1a", 0, 0, 0], ["Pt", "1c", 0.5, 0.5, 0], ["Pt", "4i", 0, 0.5, 0.2728], ["As", "1d", 0.5, 0.5, 0.5]], "relaxed_in": "r²SCAN", "before_relaxation": {"source": "a calculated one, made by putting other elements into a structure from the Materials Project or the Crystallography Open Database and relaxing it with the learned potential PET-OMat", "space_group": "P4/mmm", "cell": {"a": 3.955, "c": 7.161}, "sites": [["Fe", "1a", 0, 0, 0], ["Pt", "1c", 0.5, 0.5, 0], ["Pt", "4i", 0, 0.5, 0.2711], ["As", "1d", 0.5, 0.5, 0.5]]}}, "notes_on_the_results": {"notes": ["The formation energy is relative to ferromagnetic bcc Fe, fcc Pt and black As (not its usual form).", "Its electrons could fill whole bands, but these overlap the next by at least 0.91 eV."]}, "run_times": {"relaxation_and_ground_state": ["Our DFT code, r²SCAN single point, 10 runs: from 7 s (7 atoms, 96 k-points, spin-polarised) to 30 s (7 atoms, 810 k-points, spin-polarised) on 4 vCPUs (AMD EPYC), summing to 2.9 min.", "Our DFT code, r²SCAN single point, 3 runs (14 atoms, spin-polarised): from 14 s (250 k-points, light settings) to 27 s (400 k-points) on 16 vCPUs (AMD EPYC), summing to 56 s.", "Our DFT code, r²SCAN relaxation, 2 runs (spin-polarised): 8 s (7 atoms, 384 k-points, 5 steps) and 23 s (14 atoms, 168 k-points, 4 steps) on 16 vCPUs (AMD EPYC).", "Our DFT code, r²SCAN single point with band energies (14 atoms, 400 k-points, bands at 198 k-points, spin-polarised): 52 s on 16 vCPUs (AMD EPYC).", "Our DFT code, r²SCAN single point with density of states (14 atoms, 108 k-points, 864-point k-mesh for the density of states, spin-polarised): 28 s on 16 vCPUs (AMD EPYC).", "Our DFT code, r²SCAN+SOC single point with density of states (14 atoms, 108 k-points, 864-point k-mesh for the density of states): 91 s on 16 vCPUs (AMD EPYC).", "Together these used 80 vCPU-minutes."]}}